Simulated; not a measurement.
{"formula": "NbRhP2", "space_group": "Pnma", "property": "orbital make-up of the electronic states", "method": {"name": "r²SCAN, with Löwdin's projections of the states", "program": "our DFT code", "known_error": "In our tests on 61 crystals, our DFT code and VASP agreed within 0.05 eV on a centre and 1 point on a share nine times in ten, but another choice of orbitals often changes a share by 10 to 60% of itself, and typically moves a centre by 0.1 eV, or by 0.3 for an early metal's d and 0.7 for a metal's p."}, "notes": ["Our DFT code projects the states on free atoms' orbitals, made orthogonal by Löwdin's method, and our own script averages over energy, so counts and shares are approximate.", "A shell's centre is the mean energy of the middle 80% of its filled states, over all its element's atoms, and its marks are the means around their 10% and 90% points. Its count includes its share of the bonds, so a formally empty shell has one too.", "Energies are from the Fermi level, and states are counted down to −12 eV, or −17 for Nb 4d and P 3p. A shell may have gaps between its marks, so its centre is a mean and needn't be a level. Weight in a distant band can pull a mark far out, and the centre too.", "Densities of states are of both spins, and are converged to about 5%, except beside narrow peaks and in dips. Those at the Fermi level are averaged over about 0.1 eV, so beside a steep edge they take in its tail.", "The rest of the states lies in shells that aren't named, such as most elements' outer s, or in no orbital, as between the atoms. Most metals' empty p shells aren't projected on, so their neighbours' counts and shares take in part of that weight."], "structure": {"cell": {"a": 5.51, "b": 3.39, "c": 12.536}, "sites": [["Nb", "4c", 0.0038, 0.25, 0.1711], ["Rh", "4c", 0.0036, 0.25, 0.4094], ["P", "4c", 0.1555, 0.25, 0.6959], ["P", "4c", 0.1817, 0.25, 0.9645]], "relaxed_in": "r²SCAN", "starting_structure": "a calculated one from the Alexandria database"}, "values": {"filled_shells": {"Nb 4d": {"electrons_per_atom": 4.4, "centre_eV": -3.09, "lower_mark_eV": null, "upper_mark_eV": -0.5}, "Rh 4d": {"electrons_per_atom": 8.3, "centre_eV": -3.23, "lower_mark_eV": -6.0, "upper_mark_eV": -0.9}, "P 3p": {"electrons_per_atom": 3.4, "centre_eV": -4.39, "lower_mark_eV": -6.8, "upper_mark_eV": -1.5}}, "states_at_the_fermi_level_per_eV_per_atom": 0.37, "mean_states_per_eV_per_atom_in_ranges_from_the_fermi_level": {"−1.5 to 0 eV": 0.64, "−0.3 to 0 eV": 0.49, "0 to 0.3 eV": 0.27, "0 to 1.5 eV": 0.26}, "shares_at_the_fermi_level_percent": {"Nb 4d": 39, "Rh 4d": 29, "P 3p": 24, "the rest": 8}, "states_at_the_fermi_level_per_eV_per_atom_of_its_element": {"Nb 4d": 0.58, "Rh 4d": 0.42, "P 3p": 0.18}}, "ground_state": {"method": "r²SCAN", "program": "our DFT code", "energy_above_hull_meV_per_atom": 37, "magnetic_order": "none"}, "notes_on_the_results": {"notes": ["Part of Nb 4d lies far down, among the s bands, which pull its lower mark down to −8.3 eV, so that isn't given as a value.", "Within 1.5 eV of the Fermi level the density of states, per eV and atom and averaged over about 0.1 eV, is highest (0.91) at −1.35 eV. Within 1.5 eV of the Fermi level it is lowest (0.18) at +1.05 eV."]}, "run_times": {"this_property": ["Our DFT code, r²SCAN single point with density of states (16 atoms, 231 k-points, 1,368-point k-mesh for the density of states): 37 s on 16 vCPUs (AMD EPYC)."]}}